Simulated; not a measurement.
{"formula": "Ni6Be5B", "space_group": "Cmmm", "property": "relaxed structure and formation energy", "method": {"name": "r²SCAN", "program": "dft", "known_error": "On magnetic metals in our tests, it missed measured formation enthalpies by 0.08 eV per atom and volumes by 2% on average. Its competing phases and elements may have used any of our builds. Put on one zero, their energies agreed within 0.13 meV per atom in nine of ten, but about one magnetic run in fifty ended in another state."}, "notes": ["A learned potential took the relaxation's first steps, and DFT finished it. No distortion of lower symmetry was looked for, except any that an order of spins or orbitals brings, so the crystal may be unstable against one.", "The hull is built from a list of measured and predicted phases of these elements, in the same method. Most of those were relaxed by a learned potential and then loosely by DFT, which in a few left the potential's cell as it was.", "In our tests the cohesive energies of 22 transition metals missed by 0.4 eV per atom on average, and a compound carries its elements' errors in proportion.", "The states at the Fermi level are averaged over about 0.1 eV.", "A label such as Ni1 counts that element's sites, in the structure's order.", "Our list of phases has no other structure of this formula, so none was compared."], "caution": "Some of these results are doubtful; see the notes after them.", "values": {"formation_energy_eV_per_atom": -0.397, "energy_above_hull_meV_per_atom": 35, "cohesive_energy_eV_per_atom": 4.82, "band_gap_eV": 0.0, "states_at_fermi_level_per_eV_per_atom": 0.38, "unenhanced_sommerfeld_coefficient_mJ_per_K2_per_mol_of_atoms": 0.9, "density_g_per_cm3": 6.64, "volume_Å3_per_atom": 8.5, "magnetic_order": "ferromagnetic", "kind_of_order_is_decided_in_this_method": false, "net_moment_μB_per_formula_unit": 1.25, "dimensions_of_bonding": 3, "is_polar": false, "nearest_neighbours_Å": {"Ni–B": 2.17, "Ni–Be": 2.2}, "neighbours": {"Ni1": "2 B at 2.20 Å, 6 Be (2 at 2.24, 2 at 2.26 and 2 at 2.28 Å) and 6 Ni (1 at 2.47, 4 at 2.53 and 1 at 2.67 Å)", "Ni2": "1 B at 2.17 Å, 7 Be at 2.20 to 2.27 Å and 6 Ni at 2.52 to 2.65 Å", "Be1": "8 Ni (4 at 2.20 and 4 at 2.26 Å), 2 B at 2.57 Å and 4 Be at 2.59 Å", "Be2": "8 Ni (4 at 2.24, 2 at 2.27 and 2 at 2.28 Å) and 6 Be (2 at 2.54, 2 at 2.57 and 2 at 2.59 Å)", "Be3": "8 Ni (2 at 2.21, 4 at 2.22 and 2 at 2.24 Å) and 4 Be (2 at 2.50 and 2 at 2.57 Å)", "B": "8 Ni (4 at 2.17 and 4 at 2.20 Å) and 6 Be (2 at 2.57 and 4 at 2.61 Å) [BNi₈ cube]"}, "lowest_mixture_of_other_formulas": [{"formula": "NiBe", "space_group": "Pm-3m", "share_of_atoms": 0.667, "formation_energy_eV_per_atom": -0.462, "structure_is_from": "the Materials Project"}, {"formula": "Ni2BeB", "space_group": "I-4", "share_of_atoms": 0.333, "formation_energy_eV_per_atom": -0.372, "structure_is_from": "our own calculations"}], "energy_above_that_mixture_meV_per_atom": 35}, "structure": {"cell": {"a": 3.639, "b": 10.914, "c": 5.139}, "sites": [["Ni", "4k", 0, 0, 0.2597], ["Ni", "8n", 0, 0.3386, 0.2549], ["Be", "2b", 0.5, 0, 0], ["Be", "4i", 0, 0.169, 0], ["Be", "4j", 0, 0.1717, 0.5], ["B", "2c", 0.5, 0, 0.5]], "relaxed_in": "r²SCAN", "before_relaxation": {"source": "a calculated one from the Alexandria database", "space_group": "Cmmm", "cell": {"a": 3.653, "b": 10.961, "c": 5.226}, "sites": [["Ni", "4k", 0, 0, 0.2604], ["Ni", "8n", 0, 0.3385, 0.2551], ["Be", "2b", 0.5, 0, 0], ["Be", "4i", 0, 0.1688, 0], ["Be", "4j", 0, 0.1718, 0.5], ["B", "2c", 0.5, 0, 0.5]]}}, "notes_on_the_results": {"notes": ["The formation energy is relative to ferromagnetic fcc Ni, hcp Be and α-rhombohedral B.", "The relaxed crystal is itself among the listed phases, one from Alexandria.", "The magnetic order is undecided, since the lowest states are too close to rank with confidence. DFT often gives a metal weak moments that the real one lacks, so this one's may not be real."]}, "run_times": {"relaxation_and_ground_state": ["The learned potential PET-OMat, first guess at the structure, which DFT may not use (12 atoms): 7 s on 4 vCPUs (Intel Xeon).", "r²SCAN single point, 12 runs (12 atoms): from 6 s (320 k-points, light settings) to 27 s (320 k-points, spin-polarised, light settings) on 4 vCPUs (AMD EPYC), summing to 2.6 min.", "r²SCAN single point, 28 runs (spin-polarised): from 5 s (12 atoms, 320 k-points, light settings) to 24 s (24 atoms, 160 k-points, light settings) on 16 vCPUs, summing to 4.5 min.", "r²SCAN relaxation, 2 runs (12 atoms): 11 s (420 k-points, spin-polarised, 5 steps) and 21 s (900 k-points, 7 steps) on 16 vCPUs (Intel Xeon).", "r²SCAN single point with band energies (12 atoms, 900 k-points, bands at 351 k-points, spin-polarised): 19 s on 16 vCPUs (AMD EPYC).", "Together these used 97 vCPU-minutes."]}}